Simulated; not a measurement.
{"formula": "NaAm2S3", "space_group": "Immm", "property": "band gap", "method": {"name": "HSE06, without phonons or spin–orbit coupling", "program": "dft"}, "notes": ["HSE06 exaggerates a metal's splitting of the spins, and can make a half-metal of one that really has no such gap, or no moments.", "The calculation keeps the crystal's symmetry, so it could miss a gap that needs orbitals or charges to order, or atoms to pair.", "The remaining notes are on the crystal's structure and ground state.", "Nearly all the compounds of Am from which the hull is built are copies of like elements' compounds, so a missing competing phase is likelier than usual.", "A partly filled 5f shell has several states in r²SCAN, and a calculation can end in one that is up to 0.1 eV per atom above the lowest, with another gap and another ranking of the magnetic orders. In our tests, r²SCAN's volumes for metals with moments on americium ran from 4 to 15% too large. In our tests against measurement, r²SCAN bound trivalent americium too weakly, by about 0.8 eV for each Am atom, and tetravalent by 0.4. So it can make americium divalent where it really isn't.", "The ground state's moments on americium are the spins alone, without the orbital moments that spin–orbit coupling brings. In trivalent americium, the usual kind, the orbital moment cancels the spin, so americium may really have no moment.", "DFT can miss strong correlation in the 5f bands of americium, so the real states at the Fermi level may be quite different.", "r²SCAN can give a metal moments that are too large, or that the real one lacks, and can choose the wrong order."], "caution": "Some of these results are doubtful; see the notes after them.", "values": {"band_gap_eV": 0.0, "gap_of_one_spin_eV": 3.71}, "structure": {"cell": {"a": 4.097, "b": 5.708, "c": 12.305}, "sites": [["Na", "2a", 0, 0, 0], ["Am", "4i", 0, 0, 0.3363], ["S", "2d", 0.5, 0, 0.5], ["S", "4j", 0.5, 0, 0.1775]], "relaxed_in": "r²SCAN", "starting_structure": "a calculated one, made by putting other elements into a structure from the Materials Project or the Crystallography Open Database, with its cell estimated from like compounds, by learned potentials and a fit to DFT's volumes"}, "ground_state": {"method": "r²SCAN", "program": "dft", "energy_above_hull_meV_per_atom": 0, "band_gap_eV": 0.0, "band_gap_with_spin_orbit_eV": 0.0, "magnetic_order": "ferromagnetic"}, "notes_on_the_results": {"notes": ["It is a half-metal in HSE06: the minority spin has a gap of 3.71 eV, with the Fermi level about 2.4 eV above the gap's lower edge.", "In r²SCAN it is a half-metal too."], "on_the_method": {"known_error": "In our tests HSE06 and r²SCAN disagreed on which magnets are half-metals, as on Co₂MnSi and Co₂FeSi, and we have no test of one spin's gap against measurement."}}, "run_times": {"this_property": ["HSE06 single point with band energies, 2 runs (6 atoms, 135 k-points, bands at 11 k-points, spin-polarised): 4.2 to 31 min each on 16 vCPUs.", "PBEsol+U single point, 3 runs (6 atoms, 16 k-points, spin-polarised): 5 to 18 s each on 4 vCPUs (Intel Xeon), summing to 29 s.", "PBEsol+U search for the lowest filling of the orbitals (6 atoms, 16 k-points, spin-polarised, light settings): 2.3 min on 4 vCPUs (Intel Xeon).", "Together these used 9.5 vCPU-hours."]}}